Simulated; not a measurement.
{"material": "amorphous Hf₂Ta₂O₉ on 4H-SiC", "family": "amorphous insulators on GaN and silicon carbide", "design": {"channel": "4H-SiC", "host": "Hf", "guest": "Ta", "share": 0.5, "nitrogen": 0}, "what": "one periodic stack of amorphous Hf₂Ta₂O₉ and 4H-SiC(0001), with two interfaces", "formula": "Hf14Ta14C120H24O75Si120", "method": "Quenched from the melt with the learned potential PET-MAD, and partly relaxed in r²SCAN with the channel's inner planes held. The barriers use this stack's line-up, HSE06 edges for the channel, and dielectric-dependent PBE0 edges for the vibrating glass. The channel is two mirrored halves, whose backs are capped with hydrogen and face each other across a gap.", "check_against_measurements": {"summary": "Barriers for holes were compared with 18 photoemission values from three groups, mostly of simple oxides on GaN. A change of insulator within one group's values was 0.63 eV off, against 1.03 eV for predicting no change, but among the metal oxides alone it was hardly better than predicting no change. Barriers for electrons failed the same check (1.6 eV off, no better than no change), and oxynitrides, the interface's own dipole and the other properties are unchecked.", "properties": {"barrier for holes": {"bar": "missed, with an error in a change of 0.63 eV, where 0.5 was allowed and predicting no change gives 1.03", "least_change_taken_as_resolved": "0.65 eV"}}, "failed": {"barrier for electrons": "an error in a change of 1.63 eV, against a bar of 0.50 and 1.60 for predicting no change"}}, "caveats": ["The hybrid's gaps of these glasses can miss those of real films by about 2 eV either way. Silica's is 9.9 eV against a measured 8.9 (Afanas'ev and Stesmans, 2000), and MgO's barriers on GaN are 2.3 eV for holes and 0.1 for electrons, against a measured 1.2 and 2.8 (Supardan and colleagues, 2019)."], "caution": "Some of these results are doubtful; see the notes after them.", "against_photoemission": "This very pair wasn't compared. In the check's Al₂Hf₂O₇ on 4H-SiC, the insulator's conduction edge over the channel's valence edge is 0.24 eV below one group's measured value, and the barrier for holes is 1.01 eV above one group's measured value. In the check's HfO₂ on 4H-SiC, the insulator's conduction edge over the channel's valence edge is 0.23 eV above one group's measured value, and the barrier for holes is 0.57 eV above one group's measured value. This design may miss by another amount.", "quench_ps": 13.8, "barriers_ev": {"electrons": 0.272, "holes": 2.468}, "r2scan_gap_at_one_k_point_ev": 2.345, "largest_force_left_ev_angstrom": 0.076, "structure_from_learned_potential": {"lattice_angstrom": [[9.228, 5.328, 0.0], [-9.228, 5.328, 0.0], [0.0, 0.0, 43.963]], "sites_fractional": [["Si", 0.003, 0.5003, 0.6228], ["Si", 0.1649, 0.8305, 0.6223], ["Si", 0.001, 0.9978, 0.6241], ["Si", 0.1665, 0.3323, 0.6236], ["Si", 0.3317, 0.6701, 0.6245], ["Si", 0.3315, 0.1633, 0.6241], ["Si", 0.5005, 0.4998, 0.6222], ["Si", 0.6687, 0.8336, 0.6227], ["Si", 0.5058, 0.0042, 0.6253], ["Si", 0.6668, 0.3321, 0.6221], ["Si", 0.8295, 0.664, 0.6239], ["Si", 0.8368, 0.1677, 0.6233], ["C", 0.1662, 0.6667, 0.6082], ["C", 0.3347, 0.9983, 0.61], ["C", 0.1666, 0.1651, 0.6096], ["C", 0.3333, 0.5017, 0.6102], ["C", 0.501, 0.8351, 0.6103], ["C", 0.4985, 0.3305, 0.6092], ["C", 0.6664, 0.6657, 0.6083], ["C", 0.8367, 0.0012, 0.6093], ["C", 0.6695, 0.1677, 0.6088], ["C", 0.834, 0.5, 0.6097], ["C", 0.9977, 0.8306, 0.6094], ["C", 0.0016, 0.3339, 0.6089], ["Si", 0.1667, 0.6668, 0.5658], ["Si", 0.3339, 0.9997, 0.5665], ["Si", 0.1664, 0.1662, 0.5664], ["Si", 0.3332, 0.5007, 0.5665], ["Si", 0.4998, 0.8338, 0.5668], ["Si", 0.4994, 0.3324, 0.566], ["Si", 0.6667, 0.6666, 0.5658], ["Si", 0.8342, 0.0005, 0.5663], ["Si", 0.667, 0.1666, 0.5661], ["Si", 0.8336, 0.5002, 0.5662], ["Si", 0.9992, 0.8327, 0.5662], ["Si", 0.0002, 0.3333, 0.5661], ["C", 0.1667, 0.5, 0.5519], ["C", 0.3333, 0.8333, 0.5519], ["C", 0.1667, 1.0, 0.5519], ["C", 0.3333, 0.3333, 0.5519], ["C", 0.5, 0.6667, 0.5519], ["C", 0.5, 0.1667, 0.5519], ["C", 0.6667, 0.5, 0.5519], ["C", 0.8333, 0.8333, 0.5519], ["C", 0.6667, 1.0, 0.5519], ["C", 0.8333, 0.3333, 0.5519], ["C", 0.0, 0.6667, 0.5519], ["C", 0.0, 0.1667, 0.5519], ["Si", 0.1667, 0.5, 0.5088], ["Si", 0.3333, 0.8333, 0.5088], ["Si", 0.1667, 1.0, 0.5088], ["Si", 0.3333, 0.3333, 0.5088], ["Si", 0.5, 0.6667, 0.5088], ["Si", 0.5, 0.1667, 0.5088], ["Si", 0.6667, 0.5, 0.5088], ["Si", 0.8333, 0.8333, 0.5088], ["Si", 0.6667, 1.0, 0.5088], ["Si", 0.8333, 0.3333, 0.5088], ["Si", 0.0, 0.6667, 0.5088], ["Si", 0.0, 0.1667, 0.5088], ["C", 0.1667, 0.6667, 0.4945], ["C", 0.3333, 0.0, 0.4945], ["C", 0.1667, 0.1667, 0.4945], ["C", 0.3333, 0.5, 0.4945], ["C", 0.5, 0.8333, 0.4945], ["C", 0.5, 0.3333, 0.4945], ["C", 0.6667, 0.6667, 0.4945], ["C", 0.8333, 0.0, 0.4945], ["C", 0.6667, 0.1667, 0.4945], ["C", 0.8333, 0.5, 0.4945], ["C", 0.0, 0.8333, 0.4945], ["C", 0.0, 0.3333, 0.4945], ["Si", 0.1667, 0.6667, 0.4515], ["Si", 0.3333, 0.0, 0.4515], ["Si", 0.1667, 0.1667, 0.4515], ["Si", 0.3333, 0.5, 0.4515], ["Si", 0.5, 0.8333, 0.4515], ["Si", 0.5, 0.3333, 0.4515], ["Si", 0.6667, 0.6667, 0.4515], ["Si", 0.8333, 0.0, 0.4515], ["Si", 0.6667, 0.1667, 0.4515], ["Si", 0.8333, 0.5, 0.4515], ["Si", 0.0, 0.8333, 0.4515], ["Si", 0.0, 0.3333, 0.4515], ["C", 1.0, 0.5, 0.4373], ["C", 0.1667, 0.8333, 0.4373], ["C", 0.0, 0.0, 0.4373], ["C", 0.1667, 0.3333, 0.4373], ["C", 0.3333, 0.6667, 0.4373], ["C", 0.3333, 0.1667, 0.4373], ["C", 0.5, 0.5, 0.4373], ["C", 0.6667, 0.8333, 0.4373], ["C", 0.5, 1.0, 0.4373], ["C", 0.6667, 0.3333, 0.4373], ["C", 0.8333, 0.6667, 0.4373], ["C", 0.8333, 0.1667, 0.4373], ["Si", 1.0, 0.5, 0.3943], ["Si", 0.1667, 0.8333, 0.3943], ["Si", 0.0, 0.0, 0.3943], ["Si", 0.1667, 0.3333, 0.3943], ["Si", 0.3333, 0.6667, 0.3943], ["Si", 0.3333, 0.1667, 0.3943], ["Si", 0.5, 0.5, 0.3943], ["Si", 0.6667, 0.8333, 0.3943], ["Si", 0.5, 1.0, 0.3943], ["Si", 0.6667, 0.3333, 0.3943], ["Si", 0.8333, 0.6667, 0.3943], ["Si", 0.8333, 0.1667, 0.3943], ["C", 0.1667, 0.6667, 0.3799], ["C", 0.3333, 0.0, 0.3799], ["C", 0.1667, 0.1667, 0.3799], ["C", 0.3333, 0.5, 0.3799], ["C", 0.5, 0.8333, 0.3799], ["C", 0.5, 0.3333, 0.3799], ["C", 0.6667, 0.6667, 0.3799], ["C", 0.8333, 0.0, 0.3799], ["C", 0.6667, 0.1667, 0.3799], ["C", 0.8333, 0.5, 0.3799], ["C", 0.0, 0.8333, 0.3799], ["C", 0.0, 0.3333, 0.3799], ["H", 0.1667, 0.6667, 0.3556], ["H", 0.3333, 0.0, 0.3556], ["H", 0.1667, 0.1667, 0.3556], ["H", 0.3333, 0.5, 0.3556], ["H", 0.5, 0.8333, 0.3556], ["H", 0.5, 0.3333, 0.3556], ["H", 0.6667, 0.6667, 0.3556], ["H", 0.8333, 0.0, 0.3556], ["H", 0.6667, 0.1667, 0.3556], ["H", 0.8333, 0.5, 0.3556], ["H", 0.0, 0.8333, 0.3556], ["H", 0.0, 0.3333, 0.3556], ["Si", 0.9985, 0.5062, 0.999], ["Si", 0.1647, 0.8379, 0.9994], ["Si", 0.9996, 0.0067, 0.9993], ["Si", 0.1663, 0.339, 0.0001], ["Si", 0.3277, 0.6705, 0.998], ["Si", 0.3349, 0.1771, 0.9989], ["Si", 0.4986, 0.5069, 0.001], ["Si", 0.6667, 0.8397, 0.9996], ["Si", 0.5009, 0.0032, 0.9998], ["Si", 0.6686, 0.3407, 0.9992], ["Si", 0.834, 0.6745, 0.9993], ["Si", 0.833, 0.1726, 1.0], ["C", 0.1641, 0.6709, 0.0141], ["C", 0.3336, 0.0062, 0.0125], ["C", 0.1662, 0.1716, 0.014], ["C", 0.3304, 0.5056, 0.0143], ["C", 0.4973, 0.8344, 0.0137], ["C", 0.5018, 0.3395, 0.0142], ["C", 0.6673, 0.673, 0.014], ["C", 0.8333, 0.006, 0.0143], ["C", 0.6665, 0.1715, 0.014], ["C", 0.834, 0.507, 0.0139], ["C", 0.0002, 0.8403, 0.0139], ["C", 0.9991, 0.3389, 0.0136], ["Si", 0.1662, 0.6671, 0.0569], ["Si", 0.3334, 0.0012, 0.0565], ["Si", 0.1666, 0.1673, 0.057], ["Si", 0.3325, 0.5012, 0.0571], ["Si", 0.4992, 0.8329, 0.0568], ["Si", 0.5004, 0.3341, 0.057], ["Si", 0.667, 0.6678, 0.057], ["Si", 0.8334, 0.001, 0.0571], ["Si", 0.6666, 0.1674, 0.057], ["Si", 0.8337, 0.5015, 0.0569], ["Si", 0.0, 0.8344, 0.0569], ["Si", 0.9999, 0.3344, 0.057], ["C", 0.1667, 0.5, 0.0715], ["C", 0.3333, 0.8333, 0.0715], ["C", 0.1667, 1.0, 0.0715], ["C", 0.3333, 0.3333, 0.0715], ["C", 0.5, 0.6667, 0.0715], ["C", 0.5, 0.1667, 0.0715], ["C", 0.6667, 0.5, 0.0715], ["C", 0.8333, 0.8333, 0.0715], ["C", 0.6667, 1.0, 0.0715], ["C", 0.8333, 0.3333, 0.0715], ["C", 0.0, 0.6667, 0.0715], ["C", 0.0, 0.1667, 0.0715], ["Si", 0.1667, 0.5, 0.1145], ["Si", 0.3333, 0.8333, 0.1145], ["Si", 0.1667, 1.0, 0.1145], ["Si", 0.3333, 0.3333, 0.1145], ["Si", 0.5, 0.6667, 0.1145], ["Si", 0.5, 0.1667, 0.1145], ["Si", 0.6667, 0.5, 0.1145], ["Si", 0.8333, 0.8333, 0.1145], ["Si", 0.6667, 1.0, 0.1145], ["Si", 0.8333, 0.3333, 0.1145], ["Si", 0.0, 0.6667, 0.1145], ["Si", 0.0, 0.1667, 0.1145], ["C", 0.1667, 0.6667, 0.1289], ["C", 0.3333, 0.0, 0.1289], ["C", 0.1667, 0.1667, 0.1289], ["C", 0.3333, 0.5, 0.1289], ["C", 0.5, 0.8333, 0.1289], ["C", 0.5, 0.3333, 0.1289], ["C", 0.6667, 0.6667, 0.1289], ["C", 0.8333, 0.0, 0.1289], ["C", 0.6667, 0.1667, 0.1289], ["C", 0.8333, 0.5, 0.1289], ["C", 0.0, 0.8333, 0.1289], ["C", 0.0, 0.3333, 0.1289], ["Si", 0.1667, 0.6667, 0.1718], ["Si", 0.3333, 0.0, 0.1718], ["Si", 0.1667, 0.1667, 0.1718], ["Si", 0.3333, 0.5, 0.1718], ["Si", 0.5, 0.8333, 0.1718], ["Si", 0.5, 0.3333, 0.1718], ["Si", 0.6667, 0.6667, 0.1718], ["Si", 0.8333, 0.0, 0.1718], ["Si", 0.6667, 0.1667, 0.1718], ["Si", 0.8333, 0.5, 0.1718], ["Si", 0.0, 0.8333, 0.1718], ["Si", 0.0, 0.3333, 0.1718], ["C", 1.0, 0.5, 0.186], ["C", 0.1667, 0.8333, 0.186], ["C", 0.0, 0.0, 0.186], ["C", 0.1667, 0.3333, 0.186], ["C", 0.3333, 0.6667, 0.186], ["C", 0.3333, 0.1667, 0.186], ["C", 0.5, 0.5, 0.186], ["C", 0.6667, 0.8333, 0.186], ["C", 0.5, 1.0, 0.186], ["C", 0.6667, 0.3333, 0.186], ["C", 0.8333, 0.6667, 0.186], ["C", 0.8333, 0.1667, 0.186], ["Si", 1.0, 0.5, 0.2291], ["Si", 0.1667, 0.8333, 0.2291], ["Si", 0.0, 0.0, 0.2291], ["Si", 0.1667, 0.3333, 0.2291], ["Si", 0.3333, 0.6667, 0.2291], ["Si", 0.3333, 0.1667, 0.2291], ["Si", 0.5, 0.5, 0.2291], ["Si", 0.6667, 0.8333, 0.2291], ["Si", 0.5, 1.0, 0.2291], ["Si", 0.6667, 0.3333, 0.2291], ["Si", 0.8333, 0.6667, 0.2291], ["Si", 0.8333, 0.1667, 0.2291], ["C", 0.1667, 0.6667, 0.2434], ["C", 0.3333, 0.0, 0.2434], ["C", 0.1667, 0.1667, 0.2434], ["C", 0.3333, 0.5, 0.2434], ["C", 0.5, 0.8333, 0.2434], ["C", 0.5, 0.3333, 0.2434], ["C", 0.6667, 0.6667, 0.2434], ["C", 0.8333, 0.0, 0.2434], ["C", 0.6667, 0.1667, 0.2434], ["C", 0.8333, 0.5, 0.2434], ["C", 0.0, 0.8333, 0.2434], ["C", 0.0, 0.3333, 0.2434], ["H", 0.1667, 0.6667, 0.2678], ["H", 0.3333, 0.0, 0.2678], ["H", 0.1667, 0.1667, 0.2678], ["H", 0.3333, 0.5, 0.2678], ["H", 0.5, 0.8333, 0.2678], ["H", 0.5, 0.3333, 0.2678], ["H", 0.6667, 0.6667, 0.2678], ["H", 0.8333, 0.0, 0.2678], ["H", 0.6667, 0.1667, 0.2678], ["H", 0.8333, 0.5, 0.2678], ["H", 0.0, 0.8333, 0.2678], ["H", 0.0, 0.3333, 0.2678], ["O", 0.7145, 0.8894, 0.7181], ["Ta", 0.302, 0.9105, 0.7569], ["Hf", 0.8221, 0.3736, 0.9288], ["O", 0.6874, 0.3504, 0.9626], ["O", 0.6664, 0.769, 0.7826], ["O", 0.6866, 0.8353, 0.6591], ["Ta", 0.3059, 0.4736, 0.843], ["O", 0.1338, 0.2082, 0.7257], ["O", 0.5599, 0.2888, 0.8331], ["O", 0.5394, 0.8542, 0.9056], ["O", 0.9524, 0.311, 0.9052], ["O", 0.8119, 0.6565, 0.6617], ["O", 0.6675, 0.3347, 0.6606], ["O", 0.1863, 0.9523, 0.8402], ["Ta", 0.9536, 0.4484, 0.8645], ["O", 0.1655, 0.3359, 0.9624], ["O", 0.9321, 0.8575, 0.8137], ["O", 0.7491, 0.4141, 0.8847], ["Ta", 0.6269, 0.4646, 0.6889], ["O", 0.2485, 0.8428, 0.7133], ["Hf", 0.196, 0.993, 0.6906], ["O", 0.5392, 0.3989, 0.7736], ["Hf", 0.0102, 0.7243, 0.8012], ["O", 0.474, 0.3603, 0.7138], ["O", 0.8411, 0.694, 0.9622], ["O", 0.8413, 0.1751, 0.6606], ["O", 0.3095, 0.6795, 0.6609], ["O", 0.3835, 0.5369, 0.9098], ["Hf", 0.5248, 0.2436, 0.7481], ["O", 0.001, 0.5622, 0.9037], ["O", 0.4874, 0.9974, 0.8428], ["O", 0.2749, 0.8266, 0.8974], ["O", 0.0041, 0.98, 0.662], ["O", 0.1927, 0.2387, 0.9102], ["O", 0.6733, 0.8076, 0.8503], ["O", 0.6986, 0.7037, 0.9068], ["O", 0.312, 0.0837, 0.7317], ["O", 0.6792, 0.8583, 0.9625], ["O", 0.1642, 0.149, 0.7903], ["O", 0.1197, 0.4352, 0.8541], ["Hf", 0.2694, 0.5878, 0.7644], ["Hf", 0.6052, 0.5901, 0.7571], ["O", 0.3376, 0.2064, 0.9623], ["Ta", 0.1145, 0.0855, 0.8298], ["O", 0.5902, 0.0746, 0.7279], ["Hf", 0.0118, 0.1936, 0.9302], ["Ta", 0.3578, 0.362, 0.9355], ["O", 0.0097, 0.9214, 0.7167], ["O", 0.0589, 0.4439, 0.765], ["O", 0.5145, 0.4926, 0.6592], ["O", 0.8875, 0.0202, 0.7645], ["Ta", 0.7717, 0.9006, 0.8171], ["O", 0.8358, 0.1787, 0.9617], ["Ta", 0.1509, 0.657, 0.6893], ["Hf", 0.8183, 0.8293, 0.6894], ["O", 0.9917, 0.0113, 0.9617], ["Ta", 0.653, 0.0018, 0.9338], ["O", 0.531, 0.0324, 0.662], ["Hf", 0.6945, 0.1809, 0.6892], ["Hf", 0.6431, 0.1741, 0.8152], ["O", 0.1183, 0.9019, 0.7692], ["Ta", 0.0627, 0.0502, 0.7531], ["O", 0.0053, 0.8621, 0.9079], ["Hf", 0.0823, 0.3277, 0.7006], ["O", 0.5172, 0.9979, 0.9629], ["O", 0.7132, 0.2768, 0.7739], ["O", 0.3178, 0.1455, 0.6613], ["O", 0.8656, 0.5919, 0.7732], ["O", 0.9953, 0.508, 0.9609], ["O", 0.1584, 0.3253, 0.6605], ["O", 0.3921, 0.665, 0.8557], ["Ta", 0.5552, 0.3543, 0.8725], ["O", 0.4254, 0.816, 0.7556], ["O", 0.9891, 0.6009, 0.838], ["O", 0.4254, 0.5669, 0.7452], ["O", 0.6741, 0.1646, 0.9148], ["O", 0.3106, 0.506, 0.8021], ["O", 0.8201, 0.2892, 0.8403], ["O", 0.1554, 0.8238, 0.6607], ["O", 0.7002, 0.3554, 0.7166], ["Ta", 0.3365, 0.9679, 0.8671], ["O", 0.5017, 0.4965, 0.8594], ["O", 0.3044, 0.671, 0.9609], ["O", 0.5129, 0.3746, 0.9141], ["O", 0.8339, 0.004, 0.9163], ["O", 0.6861, 0.0119, 0.7997], ["O", 0.8876, 0.2757, 0.7158], ["O", 0.2041, 0.537, 0.7133], ["O", 0.0179, 0.5105, 0.6602], ["O", 0.1975, 0.733, 0.7828], ["Hf", 0.1667, 0.6956, 0.9336], ["O", 0.1559, 0.8287, 0.9622], ["O", 0.9887, 0.5916, 0.7149], ["Ta", 0.8626, 0.8359, 0.9316], ["Ta", 0.5328, 0.6896, 0.8882], ["O", 0.937, 0.0767, 0.8358], ["O", 0.4822, 0.5076, 0.9645], ["O", 0.2438, 0.26, 0.8471], ["Hf", 0.6481, 0.9492, 0.7529], ["Hf", 0.8858, 0.4364, 0.7484], ["O", 0.4086, 0.1509, 0.8823], ["O", 0.713, 0.6328, 0.7156], ["O", 0.441, 0.0678, 0.7802]]}, "structure_after_r2scan": {"lattice_angstrom": [[9.228, 5.328, 0.0], [-9.228, 5.328, 0.0], [0.0, 0.0, 43.963]], "sites_fractional": [["Si", 0.0033, 0.4994, 0.6227], ["Si", 0.1651, 0.828, 0.6224], ["Si", 0.0, 0.9954, 0.6247], ["Si", 0.1639, 0.3301, 0.6258], ["Si", 0.3332, 0.6679, 0.6236], ["Si", 0.3303, 0.1606, 0.6244], ["Si", 0.5006, 0.497, 0.623], ["Si", 0.6684, 0.8313, 0.6232], ["Si", 0.5043, 0.0017, 0.6244], ["Si", 0.6673, 0.3303, 0.6215], ["Si", 0.8296, 0.662, 0.6242], ["Si", 0.8351, 0.1643, 0.622], ["C", 0.167, 0.6652, 0.608], ["C", 0.3335, 0.9965, 0.6098], ["C", 0.1656, 0.1644, 0.6106], ["C", 0.3327, 0.4978, 0.611], ["C", 0.5018, 0.8334, 0.61], ["C", 0.498, 0.3284, 0.6096], ["C", 0.6656, 0.6633, 0.6088], ["C", 0.8358, 0.9977, 0.6091], ["C", 0.6683, 0.1658, 0.6082], ["C", 0.8342, 0.4986, 0.6096], ["C", 0.998, 0.8289, 0.6098], ["C", 0.0016, 0.3324, 0.6091], ["Si", 0.1668, 0.6666, 0.5657], ["Si", 0.3335, 0.9992, 0.5665], ["Si", 0.166, 0.1662, 0.5669], ["Si", 0.3329, 0.4994, 0.5669], ["Si", 0.5002, 0.8335, 0.5666], ["Si", 0.4991, 0.332, 0.5662], ["Si", 0.6665, 0.6661, 0.5661], ["Si", 0.8342, 0.9995, 0.5662], ["Si", 0.6667, 0.1664, 0.5657], ["Si", 0.8337, 0.5001, 0.5661], ["Si", 0.9991, 0.8324, 0.5664], ["Si", 0.0007, 0.3333, 0.5662], ["C", 0.1667, 0.5, 0.5519], ["C", 0.3333, 0.8333, 0.5519], ["C", 0.1667, 1.0, 0.5519], ["C", 0.3333, 0.3333, 0.5519], ["C", 0.5, 0.6667, 0.5519], ["C", 0.5, 0.1667, 0.5519], ["C", 0.6667, 0.5, 0.5519], ["C", 0.8333, 0.8333, 0.5519], ["C", 0.6667, 1.0, 0.5519], ["C", 0.8333, 0.3333, 0.5519], ["C", 0.0, 0.6667, 0.5519], ["C", 0.0, 0.1667, 0.5519], ["Si", 0.1667, 0.5, 0.5088], ["Si", 0.3333, 0.8333, 0.5088], ["Si", 0.1667, 1.0, 0.5088], ["Si", 0.3333, 0.3333, 0.5088], ["Si", 0.5, 0.6667, 0.5088], ["Si", 0.5, 0.1667, 0.5088], ["Si", 0.6667, 0.5, 0.5088], ["Si", 0.8333, 0.8333, 0.5088], ["Si", 0.6667, 1.0, 0.5088], ["Si", 0.8333, 0.3333, 0.5088], ["Si", 0.0, 0.6667, 0.5088], ["Si", 0.0, 0.1667, 0.5088], ["C", 0.1667, 0.6667, 0.4945], ["C", 0.3333, 0.0, 0.4945], ["C", 0.1667, 0.1667, 0.4945], ["C", 0.3333, 0.5, 0.4945], ["C", 0.5, 0.8333, 0.4945], ["C", 0.5, 0.3333, 0.4945], ["C", 0.6667, 0.6667, 0.4945], ["C", 0.8333, 0.0, 0.4945], ["C", 0.6667, 0.1667, 0.4945], ["C", 0.8333, 0.5, 0.4945], ["C", 0.0, 0.8333, 0.4945], ["C", 0.0, 0.3333, 0.4945], ["Si", 0.1667, 0.6667, 0.4515], ["Si", 0.3333, 0.0, 0.4515], ["Si", 0.1667, 0.1667, 0.4515], ["Si", 0.3333, 0.5, 0.4515], ["Si", 0.5, 0.8333, 0.4515], ["Si", 0.5, 0.3333, 0.4515], ["Si", 0.6667, 0.6667, 0.4515], ["Si", 0.8333, 0.0, 0.4515], ["Si", 0.6667, 0.1667, 0.4515], ["Si", 0.8333, 0.5, 0.4515], ["Si", 0.0, 0.8333, 0.4515], ["Si", 0.0, 0.3333, 0.4515], ["C", 1.0, 0.5, 0.4373], ["C", 0.1667, 0.8333, 0.4373], ["C", 0.0, 0.0, 0.4373], ["C", 0.1667, 0.3333, 0.4373], ["C", 0.3333, 0.6667, 0.4373], ["C", 0.3333, 0.1667, 0.4373], ["C", 0.5, 0.5, 0.4373], ["C", 0.6667, 0.8333, 0.4373], ["C", 0.5, 1.0, 0.4373], ["C", 0.6667, 0.3333, 0.4373], ["C", 0.8333, 0.6667, 0.4373], ["C", 0.8333, 0.1667, 0.4373], ["Si", 1.0, 0.5, 0.3943], ["Si", 0.1667, 0.8333, 0.3943], ["Si", 0.0, 0.0, 0.3943], ["Si", 0.1667, 0.3333, 0.3943], ["Si", 0.3333, 0.6667, 0.3943], ["Si", 0.3333, 0.1667, 0.3943], ["Si", 0.5, 0.5, 0.3943], ["Si", 0.6667, 0.8333, 0.3943], ["Si", 0.5, 1.0, 0.3943], ["Si", 0.6667, 0.3333, 0.3943], ["Si", 0.8333, 0.6667, 0.3943], ["Si", 0.8333, 0.1667, 0.3943], ["C", 0.1667, 0.6667, 0.3799], ["C", 0.3333, 0.0, 0.3799], ["C", 0.1667, 0.1667, 0.3799], ["C", 0.3333, 0.5, 0.3799], ["C", 0.5, 0.8333, 0.3799], ["C", 0.5, 0.3333, 0.3799], ["C", 0.6667, 0.6667, 0.3799], ["C", 0.8333, 0.0, 0.3799], ["C", 0.6667, 0.1667, 0.3799], ["C", 0.8333, 0.5, 0.3799], ["C", 0.0, 0.8333, 0.3799], ["C", 0.0, 0.3333, 0.3799], ["H", 0.1667, 0.6667, 0.3556], ["H", 0.3333, 0.0, 0.3556], ["H", 0.1667, 0.1667, 0.3556], ["H", 0.3333, 0.5, 0.3556], ["H", 0.5, 0.8333, 0.3556], ["H", 0.5, 0.3333, 0.3556], ["H", 0.6667, 0.6667, 0.3556], ["H", 0.8333, 0.0, 0.3556], ["H", 0.6667, 0.1667, 0.3556], ["H", 0.8333, 0.5, 0.3556], ["H", 0.0, 0.8333, 0.3556], ["H", 0.0, 0.3333, 0.3556], ["Si", 0.9981, 0.5021, 0.9995], ["Si", 0.1646, 0.8342, 0.9998], ["Si", 0.9996, 0.0023, 0.9999], ["Si", 0.1669, 0.3351, 0.0001], ["Si", 0.3277, 0.6668, 0.9984], ["Si", 0.3349, 0.1722, 0.9994], ["Si", 0.4982, 0.5023, 0.0009], ["Si", 0.6666, 0.8354, 0.0002], ["Si", 0.5012, 0.9991, 0.9998], ["Si", 0.6682, 0.3366, 0.9995], ["Si", 0.8335, 0.6702, 0.0002], ["Si", 0.833, 0.1688, 0.0001], ["C", 0.1641, 0.6675, 0.0143], ["C", 0.3341, 0.0025, 0.0125], ["C", 0.1664, 0.1681, 0.0141], ["C", 0.3309, 0.5024, 0.0141], ["C", 0.4973, 0.8312, 0.0138], ["C", 0.5017, 0.336, 0.0142], ["C", 0.6662, 0.6687, 0.0141], ["C", 0.8334, 0.0027, 0.0143], ["C", 0.6664, 0.168, 0.0139], ["C", 0.8335, 0.5031, 0.0141], ["C", 0.0002, 0.8367, 0.0143], ["C", 0.9996, 0.3354, 0.0135], ["Si", 0.166, 0.6665, 0.057], ["Si", 0.3335, 0.0005, 0.0565], ["Si", 0.1665, 0.1667, 0.0571], ["Si", 0.3326, 0.5006, 0.057], ["Si", 0.4991, 0.8322, 0.0569], ["Si", 0.5005, 0.3336, 0.057], ["Si", 0.6665, 0.6669, 0.0571], ["Si", 0.8334, 0.0006, 0.0572], ["Si", 0.6665, 0.1667, 0.057], ["Si", 0.8335, 0.5007, 0.057], ["Si", 0.0001, 0.8339, 0.0571], ["Si", 0.9999, 0.3337, 0.057], ["C", 0.1667, 0.5, 0.0715], ["C", 0.3333, 0.8333, 0.0715], ["C", 0.1667, 1.0, 0.0715], ["C", 0.3333, 0.3333, 0.0715], ["C", 0.5, 0.6667, 0.0715], ["C", 0.5, 0.1667, 0.0715], ["C", 0.6667, 0.5, 0.0715], ["C", 0.8333, 0.8333, 0.0715], ["C", 0.6667, 1.0, 0.0715], ["C", 0.8333, 0.3333, 0.0715], ["C", 0.0, 0.6667, 0.0715], ["C", 0.0, 0.1667, 0.0715], ["Si", 0.1667, 0.5, 0.1145], ["Si", 0.3333, 0.8333, 0.1145], ["Si", 0.1667, 1.0, 0.1145], ["Si", 0.3333, 0.3333, 0.1145], ["Si", 0.5, 0.6667, 0.1145], ["Si", 0.5, 0.1667, 0.1145], ["Si", 0.6667, 0.5, 0.1145], ["Si", 0.8333, 0.8333, 0.1145], ["Si", 0.6667, 1.0, 0.1145], ["Si", 0.8333, 0.3333, 0.1145], ["Si", 0.0, 0.6667, 0.1145], ["Si", 0.0, 0.1667, 0.1145], ["C", 0.1667, 0.6667, 0.1289], ["C", 0.3333, 0.0, 0.1289], ["C", 0.1667, 0.1667, 0.1289], ["C", 0.3333, 0.5, 0.1289], ["C", 0.5, 0.8333, 0.1289], ["C", 0.5, 0.3333, 0.1289], ["C", 0.6667, 0.6667, 0.1289], ["C", 0.8333, 0.0, 0.1289], ["C", 0.6667, 0.1667, 0.1289], ["C", 0.8333, 0.5, 0.1289], ["C", 0.0, 0.8333, 0.1289], ["C", 0.0, 0.3333, 0.1289], ["Si", 0.1667, 0.6667, 0.1718], ["Si", 0.3333, 0.0, 0.1718], ["Si", 0.1667, 0.1667, 0.1718], ["Si", 0.3333, 0.5, 0.1718], ["Si", 0.5, 0.8333, 0.1718], ["Si", 0.5, 0.3333, 0.1718], ["Si", 0.6667, 0.6667, 0.1718], ["Si", 0.8333, 0.0, 0.1718], ["Si", 0.6667, 0.1667, 0.1718], ["Si", 0.8333, 0.5, 0.1718], ["Si", 0.0, 0.8333, 0.1718], ["Si", 0.0, 0.3333, 0.1718], ["C", 1.0, 0.5, 0.186], ["C", 0.1667, 0.8333, 0.186], ["C", 0.0, 0.0, 0.186], ["C", 0.1667, 0.3333, 0.186], ["C", 0.3333, 0.6667, 0.186], ["C", 0.3333, 0.1667, 0.186], ["C", 0.5, 0.5, 0.186], ["C", 0.6667, 0.8333, 0.186], ["C", 0.5, 1.0, 0.186], ["C", 0.6667, 0.3333, 0.186], ["C", 0.8333, 0.6667, 0.186], ["C", 0.8333, 0.1667, 0.186], ["Si", 1.0, 0.5, 0.2291], ["Si", 0.1667, 0.8333, 0.2291], ["Si", 0.0, 0.0, 0.2291], ["Si", 0.1667, 0.3333, 0.2291], ["Si", 0.3333, 0.6667, 0.2291], ["Si", 0.3333, 0.1667, 0.2291], ["Si", 0.5, 0.5, 0.2291], ["Si", 0.6667, 0.8333, 0.2291], ["Si", 0.5, 1.0, 0.2291], ["Si", 0.6667, 0.3333, 0.2291], ["Si", 0.8333, 0.6667, 0.2291], ["Si", 0.8333, 0.1667, 0.2291], ["C", 0.1667, 0.6667, 0.2434], ["C", 0.3333, 0.0, 0.2434], ["C", 0.1667, 0.1667, 0.2434], ["C", 0.3333, 0.5, 0.2434], ["C", 0.5, 0.8333, 0.2434], ["C", 0.5, 0.3333, 0.2434], ["C", 0.6667, 0.6667, 0.2434], ["C", 0.8333, 0.0, 0.2434], ["C", 0.6667, 0.1667, 0.2434], ["C", 0.8333, 0.5, 0.2434], ["C", 0.0, 0.8333, 0.2434], ["C", 0.0, 0.3333, 0.2434], ["H", 0.1667, 0.6667, 0.2678], ["H", 0.3333, 0.0, 0.2678], ["H", 0.1667, 0.1667, 0.2678], ["H", 0.3333, 0.5, 0.2678], ["H", 0.5, 0.8333, 0.2678], ["H", 0.5, 0.3333, 0.2678], ["H", 0.6667, 0.6667, 0.2678], ["H", 0.8333, 0.0, 0.2678], ["H", 0.6667, 0.1667, 0.2678], ["H", 0.8333, 0.5, 0.2678], ["H", 0.0, 0.8333, 0.2678], ["H", 0.0, 0.3333, 0.2678], ["O", 0.7313, 0.9035, 0.7201], ["Ta", 0.3069, 0.8878, 0.756], ["Hf", 0.8206, 0.3593, 0.9298], ["O", 0.6873, 0.3437, 0.9627], ["O", 0.6934, 0.7154, 0.7897], ["O", 0.6849, 0.8301, 0.6598], ["Ta", 0.3105, 0.4513, 0.8428], ["O", 0.1365, 0.183, 0.7257], ["O", 0.5673, 0.2606, 0.8332], ["O", 0.5429, 0.8394, 0.9053], ["O", 0.9524, 0.2964, 0.9053], ["O", 0.8123, 0.6517, 0.6621], ["O", 0.6712, 0.3317, 0.6603], ["O", 0.2073, 0.9331, 0.8401], ["Ta", 0.9609, 0.4255, 0.8665], ["O", 0.1672, 0.3287, 0.9623], ["O", 0.9548, 0.8377, 0.8164], ["O", 0.7512, 0.3948, 0.8843], ["Ta", 0.6337, 0.4606, 0.6888], ["O", 0.2527, 0.8319, 0.7126], ["Hf", 0.1956, 0.9848, 0.6902], ["O", 0.5659, 0.3703, 0.7747], ["Hf", 0.0212, 0.6983, 0.8021], ["O", 0.4835, 0.347, 0.7143], ["O", 0.8408, 0.6866, 0.9631], ["O", 0.8334, 0.1637, 0.6588], ["O", 0.3173, 0.677, 0.6601], ["O", 0.389, 0.5226, 0.9086], ["Hf", 0.5254, 0.2185, 0.7459], ["O", 0.0, 0.546, 0.904], ["O", 0.5069, 0.977, 0.8442], ["O", 0.2783, 0.8082, 0.8982], ["O", 0.0019, 0.9756, 0.6627], ["O", 0.1932, 0.2253, 0.9107], ["O", 0.6883, 0.7928, 0.8519], ["O", 0.7011, 0.6892, 0.9078], ["O", 0.3079, 0.0661, 0.7326], ["O", 0.6798, 0.8503, 0.963], ["O", 0.1815, 0.125, 0.7902], ["O", 0.1292, 0.4145, 0.8571], ["Hf", 0.287, 0.5722, 0.7626], ["Hf", 0.6275, 0.5631, 0.7594], ["O", 0.3385, 0.1967, 0.9626], ["Ta", 0.1273, 0.0609, 0.8297], ["O", 0.5752, 0.0634, 0.7238], ["Hf", 0.0146, 0.1822, 0.9311], ["Ta", 0.3611, 0.3497, 0.9353], ["O", 0.0101, 0.8987, 0.7169], ["O", 0.0796, 0.4042, 0.7554], ["O", 0.5165, 0.4872, 0.6605], ["O", 0.8993, 0.9925, 0.7681], ["Ta", 0.7847, 0.8751, 0.8174], ["O", 0.8367, 0.1729, 0.9615], ["Ta", 0.1641, 0.6486, 0.6887], ["Hf", 0.8173, 0.8268, 0.6903], ["O", 0.9928, 0.0042, 0.9621], ["Ta", 0.6526, 0.9878, 0.9341], ["O", 0.5264, 0.0282, 0.6611], ["Hf", 0.6953, 0.1741, 0.6866], ["Hf", 0.6534, 0.1471, 0.8167], ["O", 0.1213, 0.8725, 0.7687], ["Ta", 0.0722, 0.0262, 0.7538], ["O", 0.0084, 0.8431, 0.9098], ["Hf", 0.0951, 0.3236, 0.7063], ["O", 0.5188, 0.9899, 0.9628], ["O", 0.7257, 0.2151, 0.7709], ["O", 0.3165, 0.1409, 0.6617], ["O", 0.8775, 0.5536, 0.7751], ["O", 0.9944, 0.5009, 0.9614], ["O", 0.1506, 0.3238, 0.6631], ["O", 0.4024, 0.6462, 0.8538], ["Ta", 0.5579, 0.3322, 0.872], ["O", 0.4429, 0.8075, 0.7549], ["O", 0.005, 0.5779, 0.8384], ["O", 0.4477, 0.5488, 0.7497], ["O", 0.6747, 0.1509, 0.915], ["O", 0.296, 0.4777, 0.8021], ["O", 0.8286, 0.2669, 0.841], ["O", 0.1583, 0.8189, 0.6608], ["O", 0.7132, 0.3494, 0.7171], ["Ta", 0.3519, 0.9476, 0.8677], ["O", 0.5096, 0.4766, 0.8587], ["O", 0.3035, 0.6646, 0.9612], ["O", 0.5117, 0.3547, 0.9133], ["O", 0.8362, 0.9926, 0.9168], ["O", 0.6845, 0.9729, 0.8001], ["O", 0.8852, 0.2445, 0.7147], ["O", 0.2388, 0.5448, 0.712], ["O", 0.0208, 0.513, 0.6599], ["O", 0.2049, 0.7056, 0.7812], ["Hf", 0.1627, 0.6861, 0.9346], ["O", 0.1569, 0.8233, 0.9627], ["O", 0.0054, 0.5635, 0.7166], ["Ta", 0.8643, 0.8247, 0.9322], ["Ta", 0.5396, 0.6763, 0.8874], ["O", 0.9516, 0.0562, 0.8348], ["O", 0.4831, 0.4974, 0.9641], ["O", 0.2552, 0.239, 0.8468], ["Hf", 0.6604, 0.9749, 0.7525], ["Hf", 0.8941, 0.4049, 0.7476], ["O", 0.4152, 0.1285, 0.8829], ["O", 0.7184, 0.6274, 0.7161], ["O", 0.4466, 0.0457, 0.779]]}, "definitions": "The barrier for holes is the channel's valence edge less the insulator's, and that for electrons is the insulator's conduction edge less the channel's. By our own rule, the glass's valence edge passes over one filled level for every 20 anions, which in oxides usually puts it 0.2 to 0.7 eV under the highest, and with nitrogen can put it further. Its conduction edge passes over up to as many empty levels that are spread over fewer than ten atoms.", "notes_on_the_results": {"known_limit": "Against 12 measured cases on GaN and SiC, ten of this method's conduction edges were within about 0.8 eV, as often high as low. MgO's was about 3 eV too low, and that of an oxide of Al and Ti 1.5 eV too high. So a change in the barrier for electrons between insulators was no better than predicting none. "}, "run_times": ["r²SCAN and HSE06 on the channel's crystal (8 atoms): 8 s on 16 vCPUs (Intel Xeon).", "melt, quench and vibrations of the glass with PET-MAD, 6 runs (104 atoms): 1,534 to 1,599 s each on 4 vCPUs (AMD EPYC).", "r²SCAN relaxation of the glass in the DFT code, 6 runs (104 atoms): 231 to 659 s each on 16 vCPUs (AMD EPYC, Intel Xeon).", "levels of the glass in the DFT code, once with HSE06 and twice with dielectric-dependent PBE0, 6 runs (104 atoms): 315 to 992 s each on 16 vCPUs (AMD EPYC, Intel Xeon).", "melt and quench of the insulator on the channel with PET-MAD, 10 runs (271 atoms): 1,010 to 1,576 s each on 16 vCPUs (AMD EPYC).", "r²SCAN relaxation of the stack in the DFT code, 10 runs (367 atoms): 183 to 629 s each on 16 vCPUs (AMD EPYC, Intel Xeon)."]}